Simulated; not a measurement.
{"formula": "Pd12PtBi3", "space_group": "P4/mmm", "property": "relaxed structure and formation energy", "method": {"name": "r²SCAN", "program": "dft", "known_error": "On alloys and other crystals with few anions or none in our tests, it missed measured formation enthalpies by 0.05 eV per atom and volumes by 1.5% on average. Its competing phases and elements may have used any of our builds. Put on one zero, their energies agreed within 0.13 meV per atom in nine of ten, but about one magnetic run in fifty ended in another state."}, "notes": ["A learned potential took the relaxation's first steps, and DFT finished it. No distortion of lower symmetry was looked for, except any that an order of spins or orbitals brings, so the crystal may be unstable against one.", "The values with spin–orbit coupling rest on a further run, with no atom moved. All the others leave it out. In our tests on four compounds of Pb, formation energies lay 0.12 eV per atom below measured enthalpies on average without the coupling, and 0.03 below with it.", "The hull is built from a list of measured and predicted phases of these elements, in the same method. Most of those were relaxed by a learned potential and then loosely by DFT, which in a few left the potential's cell as it was.", "In our tests the cohesive energies of 22 transition metals missed by 0.4 eV per atom on average, and a compound carries its elements' errors in proportion.", "Without spin–orbit coupling, which lowers free atoms of Tl, Pb, Bi and Po, the cohesive energy is too high.", "The states at the Fermi level are averaged over about 0.1 eV.", "A label such as Pd1 counts that element's sites, in the structure's order.", "The formation energy is relative to fcc Pd (ferromagnetic in r²SCAN, unlike the real metal; the moments lower that metal by about 10 meV per Pd atom), fcc Pt and rhombohedral Bi.", "Our list of phases has no other structure of this formula, so none was compared."], "structure": {"cell": {"a": 4.047, "c": 16.272}, "sites": [["Pd", "1a", 0, 0, 0], ["Pd", "1b", 0, 0, 0.5], ["Pd", "2g", 0, 0, 0.2511], ["Pd", "4i", 0, 0.5, 0.118], ["Pd", "4i", 0, 0.5, 0.3737], ["Pt", "1c", 0.5, 0.5, 0], ["Bi", "1d", 0.5, 0.5, 0.5], ["Bi", "2h", 0.5, 0.5, 0.236]], "relaxed_in": "r²SCAN", "before_relaxation": {"source": "a calculated one from the Alexandria database", "space_group": "P4/mmm", "cell": {"a": 4.087, "c": 16.416}, "sites": [["Pd", "1a", 0, 0, 0], ["Pd", "1b", 0, 0, 0.5], ["Pd", "2g", 0, 0, 0.2507], ["Pd", "4i", 0, 0.5, 0.1178], ["Pd", "4i", 0, 0.5, 0.3736], ["Pt", "1c", 0.5, 0.5, 0], ["Bi", "1d", 0.5, 0.5, 0.5], ["Bi", "2h", 0.5, 0.5, 0.2368]]}}, "values": {"formation_energy_eV_per_atom": -0.186, "energy_above_hull_meV_per_atom": 14, "cohesive_energy_eV_per_atom": 4.04, "band_gap_eV": 0.0, "states_at_fermi_level_per_eV_per_atom": 0.36, "unenhanced_sommerfeld_coefficient_mJ_per_K2_per_mol_of_atoms": 0.84, "density_g_per_cm3": 13.08, "volume_Å3_per_atom": 16.66, "magnetic_order": "none", "formation_energy_with_spin_orbit_eV_per_atom": -0.142, "band_gap_with_spin_orbit_eV": 0.0, "states_at_fermi_level_with_spin_orbit_per_eV_per_atom": 0.47, "dimensions_of_bonding": 3, "is_polar": false, "nearest_neighbours_Å": {"Pd–Bi": 2.79, "Pd–Pd": 2.79, "Pd–Pt": 2.79}, "neighbours": {"Pd1": "8 Pd at 2.79 Å and 4 Pt at 2.86 Å [cuboctahedron]", "Pd2 and Pd3": "4 Bi at 2.86 to 2.87 Å and 8 Pd at 2.84 to 2.96 Å [cuboctahedron]", "Pd4": "8 Pd (2 at 2.79, 4 at 2.86 and 2 at 2.96 Å), 2 Pt at 2.79 Å and 2 Bi at 2.79 Å [cuboctahedron]", "Pd5": "8 Pd (2 at 2.84, 4 at 2.86 and 2 at 2.88 Å) and 4 Bi (2 at 2.88 and 2 at 3.02 Å) [cuboctahedron]", "Pt": "12 Pd (8 at 2.79 and 4 at 2.86 Å) [cuboctahedron]", "Bi1 and Bi2": "12 Pd at 2.79 to 3.02 Å [cuboctahedron]"}, "shortest_distances_of_other_pairs_Å": {"Pt–Bi": 3.84}, "lowest_mixture_of_other_formulas": [{"formula": "Pd5Bi", "space_group": "C2/m", "share_of_atoms": 0.5, "formation_energy_eV_per_atom": -0.195, "structure_is_from": "Alexandria"}, {"formula": "Pd3Bi", "space_group": "Pmma", "share_of_atoms": 0.417, "formation_energy_eV_per_atom": -0.239, "structure_is_from": "the Materials Project"}, {"formula": "PdPt3", "space_group": "Cmmm", "share_of_atoms": 0.083, "formation_energy_eV_per_atom": -0.03, "structure_is_from": "Alexandria"}], "energy_above_that_mixture_meV_per_atom": 14}, "notes_on_the_results": {"notes": ["The relaxed crystal is itself among the listed phases, one from Alexandria.", "No lower state came from starting with parallel or opposed spins."]}, "run_times": {"relaxation_and_ground_state": ["The learned potential PET-MAD, first guess at the structure, which DFT may not use (16 atoms): 32 s on 4 vCPUs (AMD EPYC).", "r²SCAN single point, 5 runs (16 atoms): from 21 s to 45 s (both of those: 144 k-points, spin-polarised, light settings) on 4 vCPUs, summing to 2.6 min.", "r²SCAN single point, 4 runs: from 15 s to 32 s (both of those: 32 atoms, 72 k-points, spin-polarised, light settings) on 16 vCPUs (AMD EPYC), summing to 81 s.", "r²SCAN relaxation (16 atoms, 243 k-points, 6 steps): 9 s on 16 vCPUs (AMD EPYC).", "r²SCAN single point with band energies (16 atoms, 196 k-points, bands at 103 k-points): 13 s on 16 vCPUs (AMD EPYC).", "r²SCAN single point with density of states (16 atoms, 98 k-points, 784-point k-mesh for the density of states): 29 s on 16 vCPUs (Intel Xeon).", "r²SCAN+SOC single point with density of states (16 atoms, 98 k-points, 784-point k-mesh for the density of states): 85 s on 16 vCPUs (Intel Xeon).", "Together these used 70 vCPU-minutes."]}}